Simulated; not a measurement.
{"formula": "MnAl2O4", "space_group": "Fd-3m", "property": "surface energy and band edges", "of": {"face": "(3 1 1)", "terminations": ["half a plane of O, with O at 0.08 Å beneath it as cut", "half a plane of O, with Al at 0.50 Å beneath it as cut"]}, "method": {"name": "r²SCAN+U (U = 1.7 eV on Mn) on a slab", "program": "dft"}, "notes": ["The cut leaves half of one plane on each side, and a face that ends in a whole plane can have very different values.", "The cut breaks 14.3 Al–O (1.93 Å) and 5.4 Mn–O (2.01 Å) bonds per nm², for the two new faces together.", "The slab's two sides differ, so its energy and stress are their means, and any pair of numbers is in the order of the terminations.", "With a U, the d or f electrons at a face may have several states, and no other was sought.", "The slab is bare and stoichiometric. A learned potential (PET-OMat) chose its cut.", "The remaining notes are on the crystal's structure and ground state.", "In our tests on oxides of divalent Mn or Ni, the gap in r²SCAN with a U was mostly too narrow, by up to 1.8 eV.", "r²SCAN+U can choose the wrong magnetic order, or give one to a crystal that really has none."], "caution": "Some of these results are doubtful; see the notes after them.", "values": {"mean_surface_energy_J_per_m2": null, "ionisation_energy_eV": null, "electron_affinity_eV": null}, "structure": {"origin_choice": 2, "cell": {"a": 8.209}, "sites": [["Mn", "8a", 0.125, 0.125, 0.125], ["Al", "16d", 0.5, 0.5, 0.5], ["O", "32e", 0.2665, 0.2665, 0.2665]], "relaxed_in": "r²SCAN+U (U = 1.7 eV on Mn)", "starting_structure": "a calculated one from the Materials Project", "slab": {"atoms": 112, "thickness_A": 19.8, "surface_cell": {"a": 5.8, "b": 10.05, "gamma": 106.8}}}, "ground_state": {"method": "r²SCAN+U", "program": "dft", "energy_above_hull_meV_per_atom": 0, "magnetic_order": "antiferromagnetic"}, "notes_on_the_results": {"notes": ["As cut, the slab has an electric field inside, from a polar cut or from charge that passes between its sides, and it wasn't relaxed. Another termination of this face needn't have one. Such a field tilts a slab's levels, and makes its energy depend on its thickness. So its figures are unreliable, and none is given as a value."], "on_the_method": {"known_error": "None applies, since it gives no value."}}, "run_times": {"this_property": ["The learned potential PET-OMat, first guess at the structure, which DFT may not use (14 atoms): 9 s on 4 vCPUs (AMD EPYC).", "The learned potential PET-OMat, screening and relaxations of candidate slabs, 5 runs: from 81 s (at most 96 atoms, 1 face) to 6.5 min (at most 96 atoms, 6 faces) on 16 vCPUs (AMD EPYC), summing to 18 min.", "r²SCAN+U single point, 15 runs (spin-polarised): from 23 s (56 atoms, 6 k-points, cell with vacuum) to 17 min (84 atoms, 70 k-points, cell with vacuum) on 16 vCPUs (AMD EPYC), summing to 41 min.", "r²SCAN+U single point, 4 runs (spin-polarised): from 27 s (28 atoms, 48 k-points) to 30 s (14 atoms, 80 k-points) on 4 vCPUs (AMD EPYC), summing to 1.9 min.", "r²SCAN+U single point, 3 runs (spin-polarised, cell with vacuum): from 8.8 min (140 atoms, 50 k-points) to 10 min (112 atoms, 60 k-points) on 32 vCPUs (AMD EPYC), summing to 29 min.", "r²SCAN+U relaxation in a fixed cell, 4 runs (6 k-points, spin-polarised, cell with vacuum): from 32 s (56 atoms, 5 steps) to 5.2 min (140 atoms, 8 steps) on 16 vCPUs, summing to 9.4 min.", "r²SCAN+U single point with band energies, 2 runs (bands at 22 k-points, spin-polarised, cell with vacuum): 2.6 min (84 atoms, 12 k-points) and 7.4 min (140 atoms, 8 k-points) on 16 vCPUs (AMD EPYC).", "r²SCAN+U single point with band energies (14 atoms, 4×4×4 k-mesh, bands at 1 k-point, spin-polarised): 11 s on 4 vCPUs (AMD EPYC).", "HSE06 single point (14 atoms, 4×4×4 k-mesh, spin-polarised): 15 s on 16 vCPUs (Intel Xeon 6975P-C).", "HSE06 single point (84 atoms, 6 k-points, spin-polarised, cell with vacuum): 60 min on 32 vCPUs (AMD EPYC).", "HSE06 single point (56 atoms, 6 k-points, spin-polarised, cell with vacuum): 28 min on 16 vCPUs (AMD EPYC).", "Together these used 76 vCPU-hours.", "These runs were for 5 cuts of its faces together."]}}